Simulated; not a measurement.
{"material": "Li(110) on W₂C(101) (ζ-Fe₂N structure)", "family": "metal films on conducting carbides and nitrides", "design": {"metal": "Li(110)", "substrate": "W2C(101)"}, "interface": "Li(110) on W₂C(101) (ζ-Fe₂N structure)", "metal_structure": "bcc", "model": "A clean film on a clean face, at 0 K. It is strained to a common cell with at least six of its atoms to a layer, and never to a smaller one or a multiple of that, even where the two lattices match, so it usually meets the face at many different sites. The work of adhesion is the work to part them, or twice the metal's surface energy if that is less. The contact angle follows from it by the Young–Dupré equation.", "method": "r²SCAN+rVV10 with PAW at 450 eV, in the DFT code. The learned potential PET-MAD searched for the face's reconstruction and the film's placing, and DFT relaxed the lowest that it found, with the ceramic's lower half held and the film's outer layers rigid. There is no dipole correction. Each material's crystal and surface energy, and an insulator's band edges, were calculated once beforehand, and aren't among this design's timed runs.", "check_against_measurements": {"summary": "The work of adhesion was compared with published wetting, mostly read at second hand (Samsonov 1980, Xiao 1996, Nicholas 1998, Frage 2002, and others). Nearly all is of liquid drops, whose works were divided by 0.78, the median ratio of the liquids' measured tensions to the calculated surface energies. Only six pairs on these crystals were scored, too few for a verdict. Changes between Ag, Cu, Co and Ni on TiN were 0.89 J/m² off, against 1.68 for predicting none. The one change of substrate was 2.7 J/m² off, against a single doubtful angle for Co on ZrN, so the least change is supported only for a change of metal. On TiN and TiC, Ag, Cu, Co and Sn came out 0.5 to 1.2 J/m² too high. Pairs that reacted in the laboratory or were disputed were left out, though some are allowed here, such as Co on TiC. The angle was not scored, and the height is unchecked. Those six are all on the rock salt structure. Two that were found later, Cu on Mo₂C and Ag on Ti₂SnC, were missed by 0.1 and 0.2 J/m². The second was calculated to wet fully, so its value is just twice silver's surface energy. The other structures are unchecked, as are films of Sb, Bi and compounds.", "properties": {"work of adhesion": {"bar": "missed, with an error in a change of 1.30 J/m² where at most 0.45 was allowed, on 4 independent changes where 8 were needed", "least_change_taken_as_resolved": "1.5 J/m²"}}}, "caution": "Some of these results are doubtful; see the notes after them.", "work_of_adhesion_J_per_m2": 1.1, "work_to_part_J_per_m2": 2.57, "work_to_part_before_sides_relax_J_per_m2": 3.06, "work_to_part_by_PET_MAD_J_per_m2": 2.36, "given_back_as_sides_relax_J_per_m2": {"film": 0.37, "ceramic": 0.13}, "contact_angle_degrees": 0, "metal_surface_energy_J_per_m2": 0.55, "ceramic_surface_energy_mean_of_both_faces_J_per_m2": 3.32, "first_layer_above_highest_ceramic_atom_angstrom": 1.65, "first_layer_to_nearest_ceramic_atom": {"Li–W": {"least_angstrom": 2.81, "mean_angstrom": 2.87, "film_atoms": 10, "film_atoms_near_the_least": 10, "near_means_within_angstrom": 0.35}, "Li–C": {"least_angstrom": 1.99, "mean_angstrom": 2.54, "film_atoms": 10, "film_atoms_near_the_least": 6, "near_means_within_angstrom": 0.35}}, "in_the_top_angstrom_of_a_cell_of_the_bare_face": "2 C and 4 W", "area_angstrom2": 85.1, "film_principal_strains": [0.0359, -0.0379], "angle_as_laid_between_film_shortest_in_plane_bond_and_face_shortest_repeat_degrees": 0.0, "k_mesh": [4, 2, 1], "crystals": ["W₂C is indexed in Pbcn, with a = 4.710 Å, b = 6.064 Å, c = 5.195 Å, as DFT relaxed it. It started from the Materials Project's entry mp-2034, which PET-MAD relaxed first."], "structure_relaxed_by_PET_MAD": {"cell_angstrom": [[0.0, 6.064, 0.0], [-14.025, 0.0, 0.0], [0.0, 0.0, 29.385]], "elements": ["W", "W", "W", "W", "C", "C", "C", "C", "W", "W", "W", "W", "W", "W", "W", "W", "C", "C", "C", "C", "W", "W", "W", "W", "W", "W", "W", "W", "C", "C", "C", "C", "W", "W", "W", "W", "W", "W", "W", "W", "C", "C", "C", "C", "W", "W", "W", "W", "W", "W", "W", "W", "C", "C", "C", "C", "W", "W", "W", "W", "W", "W", "W", "W", "C", "C", "C", "C", "W", "W", "W", "W", "Li", "Li", "Li", "Li", "Li", "Li", "Li", "Li", "Li", "Li", "Li", "Li", "Li", "Li", "Li", "Li", "Li", "Li", "Li", "Li", "Li", "Li", "Li", "Li", "Li", "Li", "Li", "Li", "Li", "Li", "Li", "Li", "Li", "Li", "Li", "Li", "Li", "Li", "Li", "Li"], "positions_angstrom": [[-6.372, 2.267, 5.741], [-13.385, 2.267, 5.741], [-6.339, 5.299, 5.764], [-13.352, 5.299, 5.764], [-1.356, 5.298, 5.712], [-8.369, 5.298, 5.712], [-4.879, 3.778, 5.5], [-11.891, 3.778, 5.5], [-3.344, 5.158, 6.175], [-10.357, 5.158, 6.175], [-3.362, 2.391, 6.168], [-10.374, 2.391, 6.168], [-1.201, 3.766, 7.194], [-8.213, 3.766, 7.194], [-1.197, 0.742, 7.227], [-8.21, 0.742, 7.227], [-3.292, 0.749, 7.456], [-10.305, 0.749, 7.456], [-8.389, 2.243, 5.686], [-1.377, 2.243, 5.686], [-5.376, 0.762, 7.699], [-12.389, 0.762, 7.699], [-5.358, 3.75, 7.8], [-12.371, 3.75, 7.8], [-3.115, 2.262, 8.934], [-10.128, 2.262, 8.934], [-3.112, 5.309, 8.939], [-10.125, 5.309, 8.939], [-1.658, 3.768, 9.224], [-8.67, 3.768, 9.224], [-5.175, 5.33, 9.216], [-12.188, 5.33, 9.216], [-0.227, 5.319, 9.477], [-7.24, 5.319, 9.477], [-0.185, 2.287, 9.523], [-7.198, 2.287, 9.523], [-5.063, 3.766, 10.676], [-12.082, 3.762, 10.672], [-4.995, 0.732, 10.728], [-12.014, 0.729, 10.729], [-0.089, 0.743, 10.956], [-7.098, 0.737, 10.946], [-3.602, 2.293, 11.027], [-10.618, 2.29, 11.024], [-2.179, 0.752, 11.252], [-9.192, 0.75, 11.238], [-2.129, 3.778, 11.276], [-9.142, 3.775, 11.268], [-6.982, 2.271, 12.394], [-14.008, 2.275, 12.423], [-6.932, 5.336, 12.46], [-13.95, 5.338, 12.47], [-2.016, 5.31, 12.738], [-9.026, 5.306, 12.72], [-5.528, 3.77, 12.762], [-12.54, 3.771, 12.753], [-4.105, 5.33, 12.961], [-11.117, 5.33, 12.948], [-4.052, 2.308, 13.102], [-11.06, 2.309, 13.095], [-1.808, 3.656, 14.033], [-8.801, 3.668, 14.024], [-1.939, 0.828, 14.101], [-8.935, 0.813, 14.082], [-0.441, 2.161, 14.724], [-7.435, 2.18, 14.591], [-3.954, 0.714, 14.541], [-10.953, 0.723, 14.529], [-5.992, 0.648, 14.601], [-12.988, 0.647, 14.595], [-6.166, 3.829, 14.707], [-13.184, 3.804, 14.705], [-12.966, 8.083, 17.007], [-10.729, 8.351, 15.865], [-12.766, 5.073, 17.149], [-10.64, 5.181, 15.76], [-7.902, 8.278, 16.536], [-3.967, 8.3, 15.922], [-7.933, 11.348, 16.358], [-3.783, 5.155, 15.824], [-15.111, 5.512, 16.385], [-15.351, 8.685, 16.585], [-13.971, 9.444, 19.172], [-10.893, 9.803, 18.745], [-14.057, 6.43, 19.156], [-10.945, 6.837, 18.873], [-8.271, 8.3, 19.188], [-5.648, 9.677, 17.94], [-8.342, 5.266, 19.114], [-5.691, 6.587, 17.889], [-2.833, 7.505, 18.925], [-2.759, 4.468, 18.838], [-12.566, 8.03, 21.428], [-9.761, 9.243, 21.428], [-12.566, 4.998, 21.428], [-9.761, 6.21, 21.428], [-6.956, 7.423, 21.428], [-4.151, 8.636, 21.428], [-6.956, 10.456, 21.428], [-4.151, 5.604, 21.428], [-15.371, 6.817, 21.428], [-15.371, 9.849, 21.428], [-13.968, 8.94, 23.884], [-11.163, 10.152, 23.884], [-13.968, 5.907, 23.884], [-11.163, 7.12, 23.884], [-8.358, 8.333, 23.884], [-5.553, 9.546, 23.884], [-8.358, 5.301, 23.884], [-5.553, 6.514, 23.884], [-2.748, 7.727, 23.884], [-2.748, 4.694, 23.884]]}, "structure_relaxed_by_DFT": {"cell_angstrom": [[0.0, 6.064, 0.0], [-14.025, 0.0, 0.0], [0.0, 0.0, 29.385]], "elements": ["W", "W", "W", "W", "C", "C", "C", "C", "W", "W", "W", "W", "W", "W", "W", "W", "C", "C", "C", "C", "W", "W", "W", "W", "W", "W", "W", "W", "C", "C", "C", "C", "W", "W", "W", "W", "W", "W", "W", "W", "C", "C", "C", "C", "W", "W", "W", "W", "W", "W", "W", "W", "C", "C", "C", "C", "W", "W", "W", "W", "W", "W", "W", "W", "C", "C", "C", "C", "W", "W", "W", "W", "Li", "Li", "Li", "Li", "Li", "Li", "Li", "Li", "Li", "Li", "Li", "Li", "Li", "Li", "Li", "Li", "Li", "Li", "Li", "Li", "Li", "Li", "Li", "Li", "Li", "Li", "Li", "Li", "Li", "Li", "Li", "Li", "Li", "Li", "Li", "Li", "Li", "Li", "Li", "Li"], "positions_angstrom": [[-6.372, 2.267, 5.741], [-13.385, 2.267, 5.741], [-6.339, 5.299, 5.764], [-13.352, 5.299, 5.764], [-1.356, 5.298, 5.712], [-8.369, 5.298, 5.712], [-4.879, 3.778, 5.5], [-11.891, 3.778, 5.5], [-3.344, 5.158, 6.175], [-10.357, 5.158, 6.175], [-3.362, 2.391, 6.168], [-10.374, 2.391, 6.168], [-1.201, 3.766, 7.194], [-8.213, 3.766, 7.194], [-1.197, 0.742, 7.227], [-8.21, 0.742, 7.227], [-3.292, 0.749, 7.456], [-10.305, 0.749, 7.456], [-8.389, 2.243, 5.686], [-1.377, 2.243, 5.686], [-5.376, 0.762, 7.699], [-12.389, 0.762, 7.699], [-5.358, 3.75, 7.8], [-12.371, 3.75, 7.8], [-3.115, 2.262, 8.934], [-10.128, 2.262, 8.934], [-3.112, 5.309, 8.939], [-10.125, 5.309, 8.939], [-1.658, 3.768, 9.224], [-8.67, 3.768, 9.224], [-5.175, 5.33, 9.216], [-12.188, 5.33, 9.216], [-0.227, 5.319, 9.477], [-7.24, 5.319, 9.477], [-0.185, 2.287, 9.523], [-7.198, 2.287, 9.523], [-5.041, 3.767, 10.662], [-12.058, 3.763, 10.661], [-4.992, 0.73, 10.725], [-12.008, 0.725, 10.732], [-0.076, 0.745, 10.953], [-7.086, 0.742, 10.946], [-3.589, 2.288, 11.026], [-10.606, 2.285, 11.031], [-2.159, 0.755, 11.239], [-9.17, 0.754, 11.227], [-2.137, 3.79, 11.279], [-9.158, 3.79, 11.272], [-6.997, 2.294, 12.38], [-14.017, 2.293, 12.402], [-6.944, 5.357, 12.471], [-13.965, 5.352, 12.472], [-2.015, 5.342, 12.73], [-9.026, 5.341, 12.711], [-5.534, 3.798, 12.703], [-12.552, 3.794, 12.697], [-4.098, 5.363, 12.944], [-11.112, 5.359, 12.94], [-4.041, 2.347, 13.087], [-11.052, 2.356, 13.091], [-1.827, 3.672, 14.014], [-8.814, 3.684, 14.004], [-1.932, 0.847, 14.109], [-8.934, 0.834, 14.092], [-0.421, 2.197, 14.696], [-7.433, 2.207, 14.605], [-3.927, 0.715, 14.542], [-10.926, 0.721, 14.534], [-5.95, 0.723, 14.542], [-12.95, 0.69, 14.56], [-6.103, 3.76, 14.641], [-13.124, 3.759, 14.649], [-12.922, 8.097, 17.046], [-10.661, 8.303, 15.921], [-12.705, 5.112, 17.121], [-10.552, 5.208, 15.798], [-7.852, 8.331, 16.549], [-3.905, 8.283, 15.939], [-7.827, 11.397, 16.274], [-3.76, 5.185, 15.843], [-15.075, 5.45, 16.346], [-15.306, 8.587, 16.578], [-13.942, 9.437, 19.173], [-10.924, 9.822, 18.837], [-14.045, 6.392, 19.145], [-11.018, 6.849, 18.957], [-8.305, 8.276, 19.177], [-5.609, 9.648, 18.077], [-8.335, 5.263, 19.013], [-5.64, 6.558, 17.888], [-2.789, 7.552, 18.928], [-2.698, 4.505, 18.81], [-12.566, 8.024, 21.406], [-9.761, 9.237, 21.406], [-12.566, 4.992, 21.406], [-9.761, 6.205, 21.406], [-6.956, 7.418, 21.406], [-4.151, 8.63, 21.406], [-6.956, 10.45, 21.406], [-4.151, 5.598, 21.406], [-15.371, 6.811, 21.406], [-15.371, 9.843, 21.406], [-13.969, 8.934, 23.862], [-11.164, 10.146, 23.862], [-13.969, 5.901, 23.862], [-11.164, 7.114, 23.862], [-8.359, 8.327, 23.862], [-5.554, 9.54, 23.862], [-8.359, 5.295, 23.862], [-5.554, 6.508, 23.862], [-2.749, 7.721, 23.862], [-2.749, 4.688, 23.862]]}, "work_of_adhesion_is_capped": "The calculated work to part is larger than the metal's own work of cohesion, so the work of adhesion is the latter. The work to part is the interface's, and a margin of under about 0.1 J/m² doesn't settle which would break first.", "notes_on_the_results": {"warnings": ["The first layer's atoms have moved sideways against one another by 0.9 Å in rms, so that layer has turned or rearranged under the rest of the film, and the results are for that structure. In PET-MAD this placing takes 2.36 J/m² to part, against a median of 2.36 for all 16."]}, "run_times": ["search of a film's placings with PET-MAD (112 atoms): 89 s on 16 vCPUs (AMD EPYC).", "r²SCAN+rVV10 relaxation of a slab, 5 runs (40 to 112 atoms): 30 to 469 s each on 16 vCPUs (AMD EPYC, Intel Xeon)."]}